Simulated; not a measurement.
{"series": "Responses to fields and strains: Fluorite oxides with 4 B on cation sites and 2 anion vacancies, in a cell of 32 formula units, stress-free", "what_changes": "the host", "about": "These values are gathered from the members' own records, and the series may have further members that aren't given here. A pair of members is compared in the methods that have both. The methods disagree on it if two put it in opposite orders, each by more than any stated margin, and it's otherwise too close to tell if one is within that margin. Signs are counted likewise. A percentage is null where the mean size is within the margin. Agreement between methods doesn't show that they're right.", "quantities": [{"quantity": "the polar phase's mean static permittivity", "methods_and_checks": ["DFT, for one domain at 0 K, from structures that the learned potential PET-MAD proposed. Each functional has its own relaxations. Against measurements, the static permittivity of stress-free cells in r²SCAN+rVV10 had errors of −31 to +145% (8 values) in HfO2 and its alloys and −11 to +27% (6 values) in ZrO2 and its alloys."], "members": [{"member": "Hf0.5Zr0.5O2", "r²SCAN+rVV10": 22.1, "r²SCAN": 22.7, "PBEsol": 23.1, "LDA": 21.7}, {"member": "HfO2", "r²SCAN+rVV10": 19.9, "r²SCAN": 20.5, "PBEsol": 21.0, "LDA": 19.8}, {"member": "ZrO2", "note": "In every method the polar cell lies 26% of the way from the pure phase to the tetragonal phase, so its piezoelectric constants can be far from an undistorted one's.", "r²SCAN+rVV10": 23.6, "PBEsol": 24.6, "LDA": 23.9}], "agreement": {"margin": 0.2, "all methods": {"on_each_member's_sign": {"agree": 3, "disagree": 0}, "on_each_pair's_order": {"agree": 3, "disagree": 0}}, "PBEsol against r²SCAN+rVV10": {"on_each_member's_sign": {"agree": 3, "disagree": 0}, "on_each_pair's_order": {"agree": 3, "disagree": 0}, "mean_difference": 1.03, "mean_absolute_difference_as_percent_of_the_mean_size": 4.7, "mean_absolute_difference_in_changes_between_members_as_percent_of_their_mean_size": 2.7}, "LDA against r²SCAN+rVV10": {"on_each_member's_sign": {"agree": 3, "disagree": 0}, "on_each_pair's_order": {"agree": 3, "disagree": 0}, "mean_difference": -0.0667, "mean_absolute_difference_as_percent_of_the_mean_size": 1.2, "mean_absolute_difference_in_changes_between_members_as_percent_of_their_mean_size": 18.9}, "r²SCAN against r²SCAN+rVV10": {"on_each_member's_sign": {"agree": 2, "disagree": 0}, "on_each_pair's_order": {"agree": 1, "disagree": 0}, "mean_difference": 0.6, "mean_absolute_difference_as_percent_of_the_mean_size": 2.9, "mean_absolute_difference_in_changes_between_members_as_percent_of_their_mean_size": 0.0}}}, {"quantity": "the polar phase's e33, in C/m²", "methods_and_checks": ["DFT, for one domain at 0 K, from structures that the learned potential PET-MAD proposed. Each functional has its own relaxations. Signs are for an axis along the polarisation, as counted from the fluorite structure. This quantity wasn't checked against measurements in HfO2 or ZrO2."], "members": [{"member": "Hf0.5Zr0.5O2", "PBEsol": -0.92, "LDA": -0.91}, {"member": "HfO2", "r²SCAN": -0.9, "PBEsol": -0.86, "LDA": -0.85}, {"member": "ZrO2", "note": "In every method the polar cell lies 26% of the way from the pure phase to the tetragonal phase, so its piezoelectric constants can be far from an undistorted one's.", "PBEsol": -0.76, "LDA": -0.7}]}, {"quantity": "the polar phase's d33 with its plane clamped, in pm/V", "methods_and_checks": ["DFT, for one domain at 0 K, from structures that the learned potential PET-MAD proposed. Each functional has its own relaxations. Signs are for an axis along the polarisation, as counted from the fluorite structure. This quantity wasn't checked against measurements in HfO2 or ZrO2."], "members": [{"member": "Hf0.5Zr0.5O2", "r²SCAN": -2.95, "PBEsol": -2.84, "LDA": -2.62}, {"member": "HfO2", "r²SCAN": -2.61, "PBEsol": -2.58, "LDA": -2.39}, {"member": "ZrO2", "note": "In every method the polar cell lies 26% of the way from the pure phase to the tetragonal phase, so its piezoelectric constants can be far from an undistorted one's.", "PBEsol": -2.4, "LDA": -2.09}]}, {"quantity": "the tetragonal phase's mean static permittivity", "methods_and_checks": ["DFT, for one domain at 0 K, from structures that the learned potential PET-MAD proposed. Each functional has its own relaxations. Against measurements, the static permittivity of stress-free cells in r²SCAN+rVV10 had errors of −31 to +145% (8 values) in HfO2 and its alloys and −11 to +27% (6 values) in ZrO2 and its alloys."], "members": [{"member": "Hf0.5Zr0.5O2", "note": "In every method the tetragonal cell has distorted with the cell's own period, and only 14 to 29% of the Hf and Zr that could have eight bonds keep them. That can halve its permittivity. In r²SCAN+rVV10 the tetragonal cell would deform if it were wholly free, so its permittivity is only that of a held cell. The other methods weren't tested for that.", "LDA": 27.6}, {"member": "HfO2", "note": "In every method the tetragonal cell has distorted with the cell's own period, and only 33 to 38% of the Hf and Zr that could have eight bonds keep them. That can halve its permittivity. In r²SCAN+rVV10 the tetragonal cell would deform if it were wholly free, so its permittivity is only that of a held cell. The other methods weren't tested for that. The tetragonal phase's ions don't respond linearly to fields of ±1 MV/cm in r²SCAN+rVV10, so its linear values may hold only for much smaller ones."}, {"member": "ZrO2", "note": "No value in r²SCAN+rVV10. It distorted past our own limits for counting it as that phase."}]}, {"quantity": "the monoclinic phase's mean static permittivity", "methods_and_checks": ["DFT, for one domain at 0 K, from structures that the learned potential PET-MAD proposed. Each functional has its own relaxations. Against measurements, the static permittivity of stress-free cells in r²SCAN+rVV10 had errors of −31 to +145% (8 values) in HfO2 and its alloys and −11 to +27% (6 values) in ZrO2 and its alloys."], "members": [{"member": "Hf0.5Zr0.5O2", "r²SCAN+rVV10": 16.3, "r²SCAN": 16.8, "PBEsol": 17.2, "LDA": 16.2, "HSE06": 16.2}, {"member": "HfO2", "r²SCAN+rVV10": 15.3, "r²SCAN": 15.7, "PBEsol": 16.2, "LDA": 15.4, "HSE06": 15.2}, {"member": "ZrO2", "r²SCAN+rVV10": 17.4, "r²SCAN": 17.8, "PBEsol": 18.2, "LDA": 17.1, "HSE06": 17.3}], "agreement": {"margin": 0.2, "all methods": {"on_each_member's_sign": {"agree": 3, "disagree": 0}, "on_each_pair's_order": {"agree": 3, "disagree": 0}}, "r²SCAN against r²SCAN+rVV10": {"on_each_member's_sign": {"agree": 3, "disagree": 0}, "on_each_pair's_order": {"agree": 3, "disagree": 0}, "mean_difference": 0.433, "mean_absolute_difference_as_percent_of_the_mean_size": 2.7, "mean_absolute_difference_in_changes_between_members_as_percent_of_their_mean_size": 4.8}, "PBEsol against r²SCAN+rVV10": {"on_each_member's_sign": {"agree": 3, "disagree": 0}, "on_each_pair's_order": {"agree": 3, "disagree": 0}, "mean_difference": 0.867, "mean_absolute_difference_as_percent_of_the_mean_size": 5.3, "mean_absolute_difference_in_changes_between_members_as_percent_of_their_mean_size": 4.8}, "LDA against r²SCAN+rVV10": {"on_each_member's_sign": {"agree": 3, "disagree": 0}, "on_each_pair's_order": {"agree": 3, "disagree": 0}, "mean_difference": -0.1, "mean_absolute_difference_as_percent_of_the_mean_size": 1.0, "mean_absolute_difference_in_changes_between_members_as_percent_of_their_mean_size": 19.0}, "HSE06 against r²SCAN+rVV10": {"on_each_member's_sign": {"agree": 3, "disagree": 0}, "on_each_pair's_order": {"agree": 3, "disagree": 0}, "mean_difference": -0.1, "mean_absolute_difference_as_percent_of_the_mean_size": 0.6, "mean_absolute_difference_in_changes_between_members_as_percent_of_their_mean_size": 0.0}}}]}